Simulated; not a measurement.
{"formula": "Cu2ZnSiS4", "space_group": "Pmn2_1", "property": "point defect", "of": {"defect": "Cu on Zn's site"}, "method": {"name": "DD-RSH-CAM supercell at one k-point, with the atoms held where r²SCAN left them after a search in PBEsol, and corrected for its size", "program": "VASP 6.6.1, with our DFT code for the band gap and the permittivities, and pydefect 0.10.1 for the correction", "known_error": "This sort of defect wasn't checked systematically, but donors' levels deeper than 0.1 eV were 0.4 eV from measured ones on average, and anion vacancies' 0.2 eV."}, "notes": ["Charges from +1 to −3 were calculated, in a supercell of 64 atoms whose images lie 11.5 Å apart. There, at one mean-value k-point, away from Γ, VASP relaxed 13 defect structures with PBEsol, and then, with r²SCAN, the best at each charge that the defect held. A relaxation stops, often at its first step in the second functional, once it is predicted to gain under 4 meV more in the first or 8 meV in the second, and that gain is counted. One that runs out of steps may have up to 50 meV left. The size correction (after Kumagai and Oba) uses a static permittivity of 8.2 to 9.2 by axis.", "Where Cu has a partly filled d or f shell, its levels are less sure, since its structures and spins are r²SCAN's, and a hybrid too can misplace such a shell.", "Only the nearest neighbours are listed, so longer bonds may be left out.", "The remaining notes are on the crystal's structure and ground state.", "r²SCAN puts Cu's and Ag's filled d levels too high, so such a compound's gap is typically 0.6 to 1.1 eV too narrow, and can close."], "caution": "Some of these results are doubtful; see the notes after them.", "values": {"host_band_gap_eV": 3.3, "stable_charges": [0, -1], "transition_levels": [{"charges": "0/-1", "above_valence_band_eV": 0.94, "below_conduction_band_eV": 2.36}]}, "structure": {"cell": {"a": 7.311, "b": 6.41, "c": 6.116}, "sites": [["Cu", "4b", 0.248, 0.1717, 0], ["Zn", "2a", 0, 0.3483, 0.4908], ["Si", "2a", 0, 0.6702, 0.9897], ["S", "2a", 0, 0.3553, 0.8738], ["S", "2a", 0, 0.6804, 0.3405], ["S", "4b", 0.2371, 0.8341, 0.8712]], "relaxed_in": "r²SCAN", "starting_structure": "a measured one from the Crystallography Open Database"}, "ground_state": {"method": "r²SCAN", "program": "our DFT code", "energy_above_hull_meV_per_atom": 0, "magnetic_order": "none"}, "notes_on_the_results": {"notes": ["VASP then ran DD-RSH-CAM on three of the defect's structures and on the perfect cell, with the atoms held. Those are the states that were stable in r²SCAN or might become so, and the hybrid hasn't tested any other charge. The valence-band top is the perfect cell's highest level, moved by r²SCAN's step from its k-point to the true top, and the gap of 3.3 eV is DD-RSH-CAM's by our DFT code. DD-RSH-CAM's share of exact exchange falls from 100% at short range to 15% at long range, which is the inverse of the crystal's electronic permittivity, and is half way between at 0.4 Å. In our tests DD-RSH-CAM gives Cu₂O its measured gap, but makes those of CuCl, CuBr and CuI 0.5 to 0.8 eV too wide.", "As the Fermi level rises through the gap, the defect's charge goes from 0 to −1. (0/−1) lies 0.94 eV above the valence-band top and 2.36 eV below the conduction-band bottom. No positive state was found to be stable in the gap (though the crossing (+1/0) lies only 0.44 eV inside the valence band).", "Counting from the valence-band top, the study from r²SCAN's energies, in HSE06's gap of 2.7 eV, has (0/−1) at 0.14 eV. That puts (0/−1) 2.53 eV below HSE06's conduction-band bottom.", "At a charge of −1, it has 4 S at 2.28 to 2.33 Å, where Zn had 4 S at 2.32 to 2.37 Å. At a charge of 0, with one unpaired electron and 89% of the atoms' spin on one Cu, it has 4 S at 2.28 to 2.32 Å, where Zn had 4 S at 2.32 to 2.37 Å.", "Another form of this crystal is 2 meV per atom lower, so this one may be unstable to a distortion that this supercell can't hold."]}, "run_times": {"this_property": ["Our DFT code, r²SCAN DFPT permittivity and Born charges with their ground state (16 atoms, 54 k-points, 54-point k-mesh for the density and further k-points of its own for the field's response): 36 s on 16 vCPUs (AMD EPYC).", "Our DFT code, RPA@r²SCAN dielectric matrix at one q-point with its ground state (16 atoms, 2 k-points, 1,196 empty bands, 150 eV screening cutoff): 24 s on 16 vCPUs (AMD EPYC).", "Our DFT code, DD-RSH-CAM single point (16 atoms, 36 k-points): 79 s on 16 vCPUs (AMD EPYC).", "Our DFT code, DD-RSH-CAM's screened stand-in single point with band energies (16 atoms, 36 k-points, bands at 1 k-point): 86 s on 16 vCPUs (AMD EPYC).", "Our DFT code, r²SCAN single point (16 atoms, 36 k-points): 14 s on 4 vCPUs (AMD EPYC).", "Our DFT code, HSE06 single point with band energies (16 atoms, 36 k-points, bands at 1 k-point): 91 s on 16 vCPUs (AMD EPYC).", "Our DFT code, r²SCAN single point with band energies (16 atoms, 64 k-points, bands at 4 k-points): 20 s on 4 vCPUs (AMD EPYC).", "Our DFT code, r²SCAN DFPT Γ-point phonons, permittivity and Born charges with their ground state (16 atoms, 54 k-points, 54-point k-mesh for the density and further k-points of its own for the field's response): 68 s on 16 vCPUs (AMD EPYC).", "pydefect, finite-size charge corrections, 15 runs: 2 to 3 s each on 4 vCPUs (AMD EPYC), summing to 32 s.", "Its runs, timed or not, include those on the perfect crystal, and the semilocal search for the defect's structures."]}}